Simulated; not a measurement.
{"series": "Interstitial Be at the dislocations of AlSb", "what_changes": "the dislocation", "about": "These values are gathered from the members' own records, and the series may have further members that aren't given here. A pair of members is compared in the methods that have both. The methods disagree on it if two put it in opposite orders, each by more than any stated margin, and it's otherwise too close to tell if one is within that margin. Signs are counted likewise. A percentage is null where the mean size is within the margin. Agreement between methods doesn't show that they're right.", "quantities": [{"quantity": "the binding energy at the best place found, with the Fermi level at mid-gap unless a note says otherwise, in eV (positive for attraction)", "methods_and_checks": ["Plane-wave PAW DFT, on periodic arrays of dislocations 1 to 4 nm apart. r²SCAN relaxed the structures, and the other methods are single points. This kind of calculation missed its small check against measurements. In Si, r²SCAN binds neutral O 44% and neutral B 90% more strongly than measured, and neutral Au 53% more weakly, though measurements average over sites. A weaker check of sites, mostly against images of nitride alloys, passed with 9 of 10: in eight cases in GaN, AlN and diamond (four from one experiment) r²SCAN puts the solute on the observed side of the core, as its size alone would, and in GaN it picks the dislocation that gathers more Al, but not the one that gathers more Mg. Binding energies in other hosts, and the charge levels, are unchecked."], "members": [{"member": "30° Shockley partial (Al core)", "r²SCAN": 0.34, "HSE06": 0.43, "dielectric-dependent r²SCAN hybrid": 0.37}, {"member": "30° Shockley partial (Sb core)", "r²SCAN": 1.35, "HSE06": 1.24, "dielectric-dependent r²SCAN hybrid": 1.46}, {"member": "90° Shockley partial (Al core; double period)", "note": "Its charge is +2 at the core and 0 in the perfect crystal. Its record lists doubts.", "r²SCAN": 0.6, "dielectric-dependent r²SCAN hybrid": 0.7}, {"member": "90° Shockley partial (Sb core; double period)", "note": "Its charge is −2 at the core and 0 in the perfect crystal. Its Fermi level is 40% of the way up the gap. Its record lists doubts.", "r²SCAN": 1.98, "HSE06": 1.68, "dielectric-dependent r²SCAN hybrid": 2.01}]}]}